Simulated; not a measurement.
{"material": "amorphous Ge₁₁Se₅₂Te₃₇", "family": "selector and phase-change alloys", "design": {"base": "Se", "second": "Te", "second_percent": 37, "third": "Ge", "third_percent": 11, "fourth": null, "fourth_percent": 0}, "nominal_atomic_percent": {"Ge": 11.0, "Se": 52.0, "Te": 37.0}, "method": "One cell of this glass, which learned potentials quenched from the melt and DFT then relaxed. One cell's values scatter about the glass's. The melts were cooled under a load, which was chosen to bring six trial glasses near their measured densities. So fast a quench leaves more disorder than a real glass has, and the composition may really crystallise or unmix. VASP then calculated the cells in r²SCAN+rVV10 at one k-point, without spin. A cell counts as relaxed if no force is over 0.15 eV/Å. A learned potential proposes how the ions follow a strain or a field, and directions in which it slides are pinned. That can leave one cell's modulus a fifth too high. The moduli are Voigt's averages, an upper bound. Neighbours are counted within 0.4 Å of the sum of their covalent radii but not across four-membered rings, and their means are over the atoms. The mean bond length averages each kind of bond's median. The formation energy is from the elements' crystals and molecules, whose runs had their own cutoff and k-meshes, with no correction. The electrons' responses are plain r²SCAN's. The spectrum is of independent electrons on a finer mesh, with the empty bands raised by HSE06's shift. Tauc's line is fitted where α is 100,000 to 400,000 per cm. The index is at 1550 nm, from that spectrum alone. The index leaves out the defects' absorption, below the Tauc gap or under 0.25 eV in r²SCAN. A nearly gapless cell's index can be a fifth from the others'.", "check_against_measurements": {"summary": "Against measurements on chalcogenide films and glasses, this method's mean error, and its root-mean-square error in a change, were: density 3% low and 4% (32 cases, and 1 with no value); Young's modulus 14% low and 20% (32 cases); index 7% high and 11% (18 cases); dielectric constant κ 4% high and 24% (8 cases, and 2 with no value); Tauc gap 22% low and 29% (27 cases). Over amorphous materials of all sorts, they were 1% high and 2% for 50 bond lengths, and 1% high and 13% for 53 coordination numbers. Between like materials the Tauc gap did no better than predicting no change. There were too few cases to judge dielectric constant κ. No formation energy or thermal conductivity was compared.", "properties": {"density": {"bar": "met", "least_change_taken_as_resolved": "10%"}, "Young's modulus": {"bar": "missed, with an error in a change of 20%, against a bar of 13% and 44% for predicting no change", "least_change_taken_as_resolved": "22%"}, "refractive index": {"bar": "missed, with an error in a change of 11%, against a bar of 3.5% and 22% for predicting no change", "least_change_taken_as_resolved": "13%"}, "mean bond length": {"bar": "missed, with an error in a change of 2.7% among films, against a bar of 2% and 22% for predicting no change", "least_change_taken_as_resolved": "4%"}, "mean coordination number": {"bar": "missed, with an error in a change of 13% (15% among films), against a bar of 10% and 69% for predicting no change", "least_change_taken_as_resolved": "17%"}}, "failed": {"Tauc gap, between like materials": "an error in a change of 29%, against a bar of 9% and 24% for predicting no change"}}, "atoms_in_the_cell": {"Ge": 11, "Se": 52, "Te": 37}, "density_g_per_cm3": 4.832, "youngs_modulus_gpa": 16.268, "mean_coordination": 2.34, "mean_bond_length_angstrom": 2.541, "formation_energy_ev_per_atom": 0.011, "refractive_index": 3.314, "tauc_gap_ev": 1.078, "bulk_modulus_gpa": 13.043, "shear_modulus_gpa": 6.295, "hse06_gap_between_levels_at_gamma_ev": 1.232, "failures": ["It gave no response to a field. The electrons didn't reach self-consistency."], "structure_from_the_learned_potential": {"cubic_cell_side_angstrom": 14.851, "positions_angstrom": {"Ge": [[2.555, 6.892, 10.184], [10.958, 2.093, 8.97], [10.301, 5.465, 3.657], [12.51, 2.706, 2.954], [4.06, 7.074, 7.559], [13.377, 10.496, 8.906], [7.99, 2.164, 9.584], [2.203, 3.37, 10.972], [0.666, 1.971, 14.123], [12.334, 0.52, 14.621], [14.266, 2.992, 5.464]], "Se": [[8.004, 2.544, 0.378], [3.434, 5.123, 6.377], [2.42, 14.358, 4.071], [7.065, 7.485, 14.8], [0.003, 2.369, 3.211], [3.634, 4.346, 12.627], [13.326, 9.611, 12.77], [1.997, 9.555, 1.761], [8.814, 7.059, 2.803], [12.241, 2.489, 13.271], [9.024, 3.48, 3.892], [11.246, 13.627, 13.572], [13.92, 8.828, 10.536], [3.739, 9.863, 11.945], [6.708, 9.825, 14.841], [10.357, 7.479, 14.299], [4.886, 1.318, 10.711], [7.517, 0.264, 0.5], [12.586, 11.955, 5.224], [2.062, 11.19, 10.736], [14.58, 12.488, 9.153], [0.989, 1.521, 11.823], [14.642, 14.807, 0.132], [3.539, 12.711, 9.803], [2.55, 2.458, 0.662], [1.693, 11.13, 6.076], [2.396, 7.996, 12.305], [11.326, 0.923, 1.917], [4.093, 2.346, 13.753], [3.391, 2.326, 9.188], [5.391, 12.579, 13.223], [6.468, 3.14, 11.108], [4.501, 6.707, 3.106], [10.972, 6.318, 5.774], [11.904, 2.509, 5.26], [11.417, 14.781, 8.033], [9.037, 10.84, 11.711], [0.879, 5.183, 10.246], [9.691, 5.265, 13.91], [9.243, 3.47, 8.05], [5.511, 8.514, 6.395], [13.897, 3.685, 14.442], [2.171, 8.297, 8.327], [4.765, 6.133, 9.656], [12.907, 3.412, 9.091], [0.596, 1.75, 7.079], [9.734, 12.723, 2.612], [12.09, 4.935, 2.177], [11.929, 9.307, 2.449], [4.428, 11.921, 7.786], [1.364, 6.016, 0.654], [9.841, 1.545, 11.022]], "Te": [[14.611, 10.111, 4.907], [6.304, 7.028, 12.396], [11.123, 7.583, 9.574], [5.621, 3.1, 5.71], [8.579, 7.325, 5.966], [6.075, 11.91, 4.481], [4.257, 11.407, 1.974], [12.94, 11.143, 0.981], [1.009, 14.059, 6.257], [9.478, 10.223, 2.837], [6.623, 0.389, 8.211], [3.07, 13.525, 13.624], [1.782, 6.238, 4.61], [13.247, 8.742, 6.972], [6.261, 10.151, 8.409], [7.696, 1.089, 5.737], [3.794, 6.874, 0.695], [7.115, 14.423, 12.823], [8.565, 5.505, 11.599], [13.77, 13.974, 4.314], [3.806, 14.034, 1.387], [6.034, 3.949, 1.138], [7.58, 12.451, 10.247], [8.88, 11.054, 14.278], [13.227, 13.099, 11.46], [4.959, 14.578, 4.762], [0.154, 7.615, 2.252], [10.701, 13.34, 10.13], [6.82, 4.918, 3.759], [8.161, 11.971, 6.424], [10.033, 13.594, 5.028], [10.857, 11.008, 8.568], [11.886, 5.139, 10.716], [8.417, 7.311, 8.808], [0.529, 11.689, 2.173], [14.368, 5.513, 6.078], [12.911, 7.385, 13.867]]}}, "structure_relaxed_by_dft": {"cubic_cell_side_angstrom": 14.901, "positions_angstrom": {"Ge": [[2.62, 6.879, 10.224], [10.961, 2.018, 9.117], [10.192, 5.303, 3.658], [12.432, 2.593, 2.938], [4.102, 7.074, 7.569], [13.462, 10.566, 8.762], [7.979, 2.077, 9.879], [2.198, 3.392, 11.132], [0.585, 2.009, 14.232], [12.338, 0.399, 14.634], [14.308, 3.118, 5.348]], "Se": [[7.882, 2.727, 0.492], [3.354, 5.092, 6.466], [2.414, 14.642, 3.811], [7.079, 7.463, 14.75], [14.801, 2.342, 3.124], [3.514, 4.422, 12.826], [13.408, 9.618, 12.636], [1.91, 9.668, 1.347], [8.56, 6.639, 2.597], [12.175, 2.423, 13.357], [8.927, 3.46, 4.404], [11.43, 13.486, 13.532], [14.018, 8.903, 10.394], [3.882, 9.814, 12.212], [6.793, 9.807, 14.735], [10.56, 7.39, 14.328], [4.891, 1.331, 11.123], [8.033, 0.375, 0.505], [12.736, 12.005, 5.183], [2.381, 11.473, 11.314], [14.658, 12.569, 8.94], [0.973, 1.537, 11.955], [14.654, 14.865, 0.169], [3.795, 12.793, 10.005], [2.403, 2.545, 0.81], [1.686, 11.318, 5.814], [2.447, 7.981, 12.354], [11.354, 0.713, 1.934], [4.028, 2.456, 14.002], [3.484, 2.267, 9.459], [5.473, 12.633, 13.633], [6.525, 3.144, 11.41], [4.625, 6.972, 3.118], [11.049, 6.604, 5.46], [11.969, 2.488, 5.285], [11.292, 14.813, 8.015], [9.136, 10.546, 11.583], [0.915, 5.181, 10.264], [9.727, 5.242, 13.874], [9.177, 3.351, 8.26], [5.567, 8.471, 6.429], [13.797, 3.655, 14.538], [2.208, 8.294, 8.389], [4.797, 6.075, 9.65], [12.926, 3.328, 9.152], [0.675, 1.95, 6.953], [9.6, 12.323, 2.121], [11.866, 4.741, 2.066], [12.19, 9.208, 2.478], [4.287, 11.637, 8.056], [1.48, 6.002, 0.711], [9.915, 1.398, 11.191]], "Te": [[14.672, 10.238, 4.743], [6.307, 6.918, 12.383], [11.219, 7.558, 9.439], [5.575, 3.15, 6.119], [8.618, 7.428, 5.902], [5.205, 12.262, 4.824], [5.514, 12.245, 2.078], [12.856, 11.092, 0.857], [0.953, 14.356, 6.072], [9.673, 9.983, 2.918], [6.526, 0.236, 8.682], [3.127, 13.54, 14.105], [1.921, 6.285, 4.591], [13.384, 8.794, 6.845], [6.48, 10.188, 8.503], [7.482, 0.966, 6.188], [3.872, 6.938, 0.702], [7.2, 14.458, 13.107], [8.626, 5.479, 11.575], [13.729, 14.066, 4.217], [4.195, 14.679, 1.568], [5.799, 3.705, 1.539], [7.684, 12.294, 10.275], [8.967, 10.951, 14.081], [13.443, 13.077, 11.257], [4.746, 0.361, 5.073], [0.369, 7.794, 2.205], [10.809, 13.319, 10.108], [6.786, 4.977, 3.923], [7.878, 12.101, 5.738], [9.216, 13.913, 4.209], [10.939, 11.071, 8.441], [12.006, 5.192, 10.674], [8.515, 7.374, 8.71], [0.42, 11.728, 1.924], [14.429, 5.639, 5.933], [13.065, 7.365, 13.73]]}}, "run_times": ["melt and quench on a learned NEP in LAMMPS, and an anneal on PET-MAD-S 1.6, 6 runs (100 atoms): 1,525 to 1,593 s each on 4 vCPUs (AMD EPYC).", "r²SCAN+rVV10 relaxation in VASP, 6 runs (100 atoms): 735 to 3,504 s each on 16 vCPUs (AMD EPYC, Intel Xeon).", "r²SCAN response to a field in VASP, with no result, 3 runs: 88 to 6,719 s each on 16 vCPUs (Intel Xeon).", "r²SCAN+rVV10 elastic constants in VASP, 6 runs (100 atoms): 988 to 3,037 s each on 16 vCPUs (AMD EPYC, Intel Xeon).", "HSE06 levels in VASP, 4 runs (100 atoms): 202 to 309 s each on 16 vCPUs (AMD EPYC, Intel Xeon).", "r²SCAN optical spectrum in VASP, 4 runs (100 atoms): 716 to 972 s each on 16 vCPUs (AMD EPYC, Intel Xeon).", "r²SCAN response to a field in VASP (100 atoms): 3,190 s on 16 vCPUs (AMD EPYC).", "r²SCAN+rVV10 force constants in VASP (100 atoms): 1,777 s on 16 vCPUs (AMD EPYC)."]}